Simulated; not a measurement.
{"material": "amorphous Lu₀.₉Ca₀.₁O₁.₄₅ on 4H-SiC", "family": "amorphous insulators on GaN and silicon carbide", "design": {"channel": "4H-SiC", "host": "Lu", "guest": "Ca", "share": 0.1, "nitrogen": 0}, "what": "one cell of amorphous Lu₀.₉Ca₀.₁O₁.₄₅", "formula": "Ca4Lu36O58", "method": "Quenched from the melt with the learned potential PET-MAD, which also gave the vibrations, and relaxed with its cell in r²SCAN (our DFT code). The gap with vibrations is from one snapshot, so its difference from the gap at rest is noisy. A gap is at Γ. It passes over one filled level for every 20 anions, and up to as many empty ones that are spread over fewer than ten atoms. The optical permittivity is from r²SCAN in VASP.", "check_against_measurements": {"summary": "Barriers for holes were compared with 18 photoemission values from three groups, mostly of simple oxides on GaN. A change of insulator within one group's values was 0.63 eV off, against 1.03 eV for predicting no change, but among the metal oxides alone it was hardly better than predicting no change. Barriers for electrons failed the same check (1.6 eV off, no better than no change), and oxynitrides, the interface's own dipole and the other properties are unchecked.", "properties": {"barrier for holes": {"bar": "missed, with an error in a change of 0.63 eV, where 0.5 was allowed and predicting no change gives 1.03", "least_change_taken_as_resolved": "0.65 eV"}}, "failed": {"barrier for electrons": "an error in a change of 1.63 eV, against a bar of 0.50 and 1.60 for predicting no change"}}, "known_limit": "Against 12 measured cases on GaN and SiC, ten of this method's conduction edges were within about 0.8 eV, as often high as low. MgO's was about 3 eV too low, and that of an oxide of Al and Ti 1.5 eV too high. So a change in the barrier for electrons between insulators was no better than predicting none.", "caveats": ["By our own rule, a cell is partly crystallised if its cations' strongest Bragg peak is over half a perfect crystal's. Glassy ones have 0.15 to 0.4 of it, and some lie between.", "The hybrid's gaps of these glasses can miss those of real films by about 2 eV either way. Silica's is 9.9 eV against a measured 8.9 (Afanas'ev and Stesmans, 2000), and MgO's barriers on GaN are 2.3 eV for holes and 0.1 for electrons, against a measured 1.2 and 2.8 (Supardan and colleagues, 2019)."], "quench_ps": 13.8, "partly_crystallised": true, "density_g_cm3": 8.701, "optical_permittivity_zz": 3.58, "gap_ev": {"r2scan": 3.451, "hse06": 4.6, "dielectric_dependent_pbe0": 5.591, "dielectric_dependent_pbe0_with_vibrations": 5.478}, "cations": {"Ca": {"anions_around": 5.5, "median_bond_angstrom": 2.33}, "Lu": {"anions_around": 5.944, "median_bond_angstrom": 2.222}}, "largest_force_left_ev_angstrom": 0.046, "structure_from_learned_potential": {"lattice_angstrom": [[11.196, 0.0, 0.0], [0.0, 11.196, 0.0], [0.0, 0.0, 11.196]], "sites_fractional": [["O", 0.2202, 0.3164, 0.4757], ["Lu", 0.1661, 0.2755, 0.8265], ["Lu", 0.356, 0.3459, 0.6017], ["Lu", 0.6597, 0.2969, 0.5812], ["O", 0.1112, 0.902, 0.6777], ["O", 0.9535, 0.5755, 0.7772], ["Lu", 0.2882, 0.8293, 0.9324], ["Lu", 0.793, 0.4918, 0.1275], ["Lu", 0.7883, 0.6903, 0.7753], ["Lu", 0.7973, 0.8327, 0.0116], ["O", 0.0367, 0.3281, 0.6776], ["O", 0.7441, 0.1509, 0.4929], ["Lu", 0.3284, 0.5445, 0.8875], ["Lu", 0.105, 0.405, 0.1486], ["O", 0.101, 0.0367, 0.2413], ["O", 0.7299, 0.488, 0.7539], ["O", 0.9377, 0.7844, 0.8864], ["O", 0.8209, 0.5994, 0.3406], ["Lu", 0.6425, 0.3441, 0.8772], ["O", 0.8605, 0.3627, 0.5217], ["Lu", 0.2052, 0.0978, 0.0892], ["Ca", 0.0767, 0.6886, 0.6644], ["O", 0.808, 0.3529, 0.983], ["O", 0.8361, 0.1193, 0.1947], ["O", 0.3787, 0.9399, 0.8121], ["Lu", 0.5749, 0.4327, 0.3293], ["O", 0.2802, 0.416, 0.7694], ["O", 0.9727, 0.551, 0.1262], ["O", 0.2723, 0.48, 0.0657], ["Lu", 0.5693, 0.6526, 0.0183], ["O", 0.6057, 0.1707, 0.9619], ["O", 0.7673, 0.2362, 0.7484], ["Lu", 0.9078, 0.3993, 0.8046], ["O", 0.066, 0.2272, 0.0821], ["O", 0.6368, 0.8123, 0.1153], ["O", 0.3369, 0.0125, 0.2028], ["Lu", 0.0102, 0.9592, 0.8377], ["O", 0.0177, 0.584, 0.4941], ["O", 0.5895, 0.0083, 0.6613], ["O", 0.3947, 0.5407, 0.5835], ["Lu", 0.3142, 0.6127, 0.21], ["Lu", 0.9072, 0.1855, 0.0094], ["O", 0.3883, 0.7296, 0.0642], ["Lu", 0.1406, 0.1868, 0.3623], ["O", 0.4743, 0.6622, 0.8317], ["Ca", 0.4382, 0.1354, 0.8231], ["O", 0.7963, 0.9042, 0.3927], ["O", 0.0041, 0.1593, 0.8383], ["Ca", 0.9418, 0.8993, 0.5397], ["O", 0.5262, 0.3294, 0.7204], ["O", 0.7355, 0.3391, 0.2427], ["Lu", 0.2758, 0.986, 0.6353], ["O", 0.8853, 0.7989, 0.1802], ["O", 0.0584, 0.4212, 0.9291], ["O", 0.2752, 0.0575, 0.4472], ["O", 0.0183, 0.3328, 0.3193], ["O", 0.3808, 0.8337, 0.5845], ["O", 0.8468, 0.0109, 0.9573], ["Lu", 0.4114, 0.1659, 0.3294], ["O", 0.5715, 0.0604, 0.2946], ["O", 0.2857, 0.1702, 0.6998], ["O", 0.0511, 0.8342, 0.3722], ["O", 0.5083, 0.286, 0.2089], ["O", 0.6299, 0.5733, 0.1884], ["Lu", 0.5206, 0.8332, 0.7235], ["Lu", 0.6424, 0.9864, 0.4632], ["Lu", 0.9178, 0.177, 0.634], ["Lu", 0.9302, 0.9596, 0.2678], ["O", 0.4974, 0.2764, 0.4656], ["Lu", 0.4333, 0.6933, 0.4641], ["Lu", 0.3874, 0.3313, 0.0748], ["O", 0.6803, 0.8486, 0.8474], ["Lu", 0.0039, 0.6566, 0.3078], ["O", 0.9859, 0.1179, 0.4591], ["Lu", 0.058, 0.4064, 0.4993], ["O", 0.1904, 0.6784, 0.8712], ["Lu", 0.652, 0.1726, 0.1578], ["Lu", 0.7215, 0.0373, 0.8026], ["O", 0.6408, 0.4764, 0.5083], ["Lu", 0.0232, 0.6164, 0.9467], ["O", 0.3069, 0.2072, 0.9594], ["O", 0.4294, 0.5439, 0.3309], ["O", 0.5059, 0.4529, 0.9678], ["O", 0.6305, 0.7003, 0.634], ["O", 0.5697, 0.8099, 0.3861], ["O", 0.3268, 0.7673, 0.3195], ["Lu", 0.2198, 0.9172, 0.3336], ["O", 0.8762, 0.7296, 0.6139], ["O", 0.1541, 0.5507, 0.2756], ["O", 0.1534, 0.9506, 0.9732], ["Lu", 0.5503, 0.5405, 0.6842], ["Lu", 0.8541, 0.2418, 0.358], ["Ca", 0.476, 0.8778, 0.2117], ["O", 0.2654, 0.254, 0.2174], ["Lu", 0.8162, 0.5657, 0.5255], ["O", 0.8714, 0.0022, 0.6976], ["O", 0.7609, 0.6292, 0.9769], ["Lu", 0.7159, 0.7484, 0.2827]]}, "structure_after_r2scan": {"lattice_angstrom": [[11.578, -0.227, 0.088], [-0.227, 11.143, 0.102], [0.088, 0.102, 10.934]], "sites_fractional": [["O", 0.2272, 0.3163, 0.4731], ["Lu", 0.1663, 0.2793, 0.8361], ["Lu", 0.3544, 0.3445, 0.6092], ["Lu", 0.656, 0.2892, 0.5832], ["O", 0.1033, 0.9077, 0.6672], ["O", 0.9524, 0.5872, 0.7731], ["Lu", 0.2846, 0.8496, 0.9678], ["Lu", 0.7942, 0.4994, 0.1289], ["Lu", 0.7838, 0.6934, 0.771], ["Lu", 0.7914, 0.8348, 0.0105], ["O", 0.0489, 0.3431, 0.6712], ["O", 0.728, 0.156, 0.4708], ["Lu", 0.32, 0.5598, 0.8997], ["Lu", 0.0982, 0.4137, 0.1333], ["O", 0.0999, 0.0377, 0.2384], ["O", 0.7362, 0.4925, 0.7469], ["O", 0.9294, 0.7922, 0.8803], ["O", 0.8248, 0.5957, 0.3355], ["Lu", 0.6524, 0.344, 0.8818], ["O", 0.8749, 0.3595, 0.5175], ["Lu", 0.2037, 0.0973, 0.0826], ["Ca", 0.0632, 0.7009, 0.6473], ["O", 0.8195, 0.3559, 0.9817], ["O", 0.8359, 0.1222, 0.1918], ["O", 0.3782, 0.9383, 0.8251], ["Lu", 0.5768, 0.4344, 0.3313], ["O", 0.2869, 0.4191, 0.783], ["O", 0.9731, 0.5593, 0.123], ["O", 0.2758, 0.4693, 0.0766], ["Lu", 0.5685, 0.6435, 0.0245], ["O", 0.6157, 0.1664, 0.9666], ["O", 0.7692, 0.2385, 0.7442], ["Lu", 0.9185, 0.4076, 0.8013], ["O", 0.0792, 0.2333, 0.0548], ["O", 0.6359, 0.8114, 0.1204], ["O", 0.3048, 0.9429, 0.1444], ["Lu", 0.0042, 0.9664, 0.8296], ["O", 0.0162, 0.5871, 0.4904], ["O", 0.5889, 0.011, 0.6627], ["O", 0.4056, 0.5341, 0.5884], ["Lu", 0.3114, 0.6044, 0.2253], ["Lu", 0.9099, 0.1882, 0.0084], ["O", 0.391, 0.7077, 0.0691], ["Lu", 0.1427, 0.1793, 0.367], ["O", 0.4795, 0.6526, 0.8382], ["Ca", 0.4397, 0.1382, 0.8245], ["O", 0.7921, 0.9085, 0.3903], ["O", 0.9977, 0.1706, 0.827], ["Ca", 0.9337, 0.9083, 0.5362], ["O", 0.5302, 0.3225, 0.7304], ["O", 0.7364, 0.3402, 0.2415], ["Lu", 0.2744, 0.9801, 0.642], ["O", 0.882, 0.8019, 0.1783], ["O", 0.0632, 0.4389, 0.9266], ["O", 0.275, 0.0442, 0.4402], ["O", 0.0287, 0.3224, 0.3064], ["O", 0.381, 0.8329, 0.5952], ["O", 0.8463, 0.0143, 0.9548], ["Lu", 0.4149, 0.1694, 0.3495], ["O", 0.5514, 0.0524, 0.2961], ["O", 0.2855, 0.1675, 0.7027], ["O", 0.0457, 0.8346, 0.3696], ["O", 0.5123, 0.2839, 0.2165], ["O", 0.6371, 0.5736, 0.197], ["Lu", 0.5157, 0.8317, 0.7361], ["Lu", 0.64, 0.9813, 0.4638], ["Lu", 0.924, 0.1892, 0.6348], ["Lu", 0.9282, 0.9645, 0.2643], ["O", 0.492, 0.2784, 0.4792], ["Lu", 0.4395, 0.6946, 0.4767], ["Lu", 0.3931, 0.3289, 0.08], ["O", 0.679, 0.8481, 0.8463], ["Lu", 0.9999, 0.6587, 0.3021], ["O", 0.9786, 0.1157, 0.4564], ["Lu", 0.0724, 0.4147, 0.4795], ["O", 0.1917, 0.6933, 0.896], ["Lu", 0.651, 0.172, 0.1655], ["Lu", 0.7207, 0.0412, 0.8017], ["O", 0.6504, 0.4685, 0.508], ["Lu", 0.021, 0.6344, 0.9428], ["O", 0.3145, 0.2094, 0.9594], ["O", 0.4343, 0.5413, 0.335], ["O", 0.5236, 0.446, 0.9805], ["O", 0.613, 0.7057, 0.6301], ["O", 0.5701, 0.8076, 0.3845], ["O", 0.3242, 0.7611, 0.335], ["Lu", 0.2138, 0.9054, 0.3223], ["O", 0.8681, 0.7283, 0.6026], ["O", 0.1447, 0.5447, 0.2825], ["O", 0.1436, 0.9663, 0.9531], ["Lu", 0.5519, 0.537, 0.6934], ["Lu", 0.8574, 0.2454, 0.3533], ["Ca", 0.4738, 0.8688, 0.213], ["O", 0.2814, 0.2213, 0.223], ["Lu", 0.8236, 0.5517, 0.5259], ["O", 0.8658, 0.0092, 0.6916], ["O", 0.7558, 0.6312, 0.977], ["Lu", 0.7159, 0.7464, 0.2872]]}, "run_times": ["r²SCAN and HSE06 on the channel's crystal in our DFT code (8 atoms): 8 s on 16 vCPUs (Intel Xeon).", "melt, quench and vibrations of the glass with PET-MAD, 6 runs (98 atoms): 849 to 3,425 s each on 4 vCPUs (AMD EPYC, Intel Xeon).", "r²SCAN relaxation of the glass in our DFT code, 6 runs (98 atoms): 200 to 2,115 s each on 16 vCPUs (AMD EPYC, Intel Xeon).", "levels of the glass in our DFT code, once with HSE06 and twice with dielectric-dependent PBE0, 6 runs (98 atoms): 679 to 1,018 s each on 16 vCPUs (AMD EPYC, Intel Xeon).", "melt and quench of the insulator on the channel with PET-MAD, 10 runs (273 atoms): 646 to 12,651 s each on 16 vCPUs (AMD EPYC, Intel Xeon).", "r²SCAN relaxation of the stack in our DFT code, 10 runs (369 atoms): 258 to 908 s each on 16 vCPUs (AMD EPYC, Intel Xeon)."]}